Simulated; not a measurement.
{"formula": "Ba2Pd", "space_group": "Pnma", "property": "optical response and colour of a metal", "method": {"name": "r²SCAN", "program": "dft", "known_error": "In our tests on 21 metals, its reflectance near 633 nm missed the measured one by 4 percentage points in the median, but by 19 to 28 in copper, TiN and AuAl₂, and in an earlier test by 38 in VN."}, "notes": ["The spectrum is that of independent particles, without local fields or spin–orbit coupling. The free electrons' damping isn't calculated, but taken as 0.1 eV. The transitions between bands are smeared by 0.1 eV, and their lifetimes, which would smooth peaks and dips, are left out.", "A reflectance is a flat surface's at normal incidence, and the colour is that of its mirror reflection in daylight. They and ε are means over polarisations. The film is free-standing and has that mean ε, and the sunlight is AM1.5G. The sphere is far smaller than the wavelength, and a value for a range is a mean over photon energy. The dip is the lowest clear local minimum from 390 to 750 nm, and its place is only rough.", "The lowest plasmon is taken as the first energy at which ε₁ rises through zero with an ε₂ under 2, or under 5 if that zero is sharp. The strongest peak of energy loss can lie far higher. Over 8 eV ε₁ often grazes zero, so the plasmon can be many eV wide, and another zero could have counted. Its energy hasn't been tested against measurement."], "caution": "The crystal's structure or ground state is in some doubt; see the notes after the results.", "values": {"unscreened_plasma_energy_of_free_electrons_eV": 2.17, "least_unscreened_plasma_energy_over_polarisations_eV": 1.54, "polarisation_of_plasmon_and_onset": "along a", "lowest_plasmon_eV": 8.1, "interband_onset_eV": null, "reflectance_percent": {"450 nm": 39, "550 nm": 38, "633 nm": 36, "650 nm": 39}, "permittivity_at_633_nm": {"ε1": 0.72, "ε2": 7.6}, "dip_in_reflectance": {"wavelength_nm": 620, "reflectance_percent": 36}, "interband_ε2": {"0.5 eV": 49, "0.75 eV": 36, "1 eV": 25, "1.25 eV": 18, "1.5 eV": 12, "2 eV": 7.9, "3 eV": 10, "5 eV": 3.6}, "colour_CIELAB": {"L*": 68, "a*": 0, "b*": -3, "C*": 3}, "sunlight_absorbed_by_an_opaque_piece_percent": 50, "daylight_through_a_10_nm_film_percent": 44, "width_of_hyperbolic_range_eV": 0.0, "absorption_of_a_small_sphere_in_water_um2_per_um3": {"400 to 700 nm": 23, "700 to 1350 nm": 10}, "mean_interband_ε2_from_800_to_2500_nm": 27}, "structure": {"cell": {"a": 8.345, "b": 5.148, "c": 10.602}, "sites": [["Ba", "4c", 0.0043, 0.25, 0.157], ["Ba", "4c", 0.3627, 0.25, 0.9143], ["Pd", "4c", 0.2605, 0.25, 0.5838]], "relaxed_in": "r²SCAN", "starting_structure": "a calculated one from the Materials Project"}, "ground_state": {"method": "r²SCAN", "program": "dft", "energy_above_hull_meV_per_atom": 81, "magnetic_order": "none"}, "notes_on_the_results": {"notes": ["The free electrons' plasma energy is 2.17 eV (2.6 along a, 2.2 along b and 1.5 along c). The plasmon is given for light polarised along a, where the crystal conducts best. That polarisation's ε₁ first rises through zero at 2.00 eV, but with an ε₂ of 8.0 that is too damped to count as a plasmon. The lowest zero that is sharp, or has little loss, is the plasmon at 8.10 eV.", "Up to 8 eV, the mean ε₂ of the transitions between bands has a local peak of 11 at 2.9 eV. For light polarised along a, the ε₂ of the transitions between bands is already over 1 at 0.3 eV, the lowest energy that is looked at, so no onset is given. A clear window, in which it stays under 1 just above the plasmon, is looked for only where the plasmon lies under 5 eV.", "At 633 nm, by axis, ε is −0.66 + 7.9i along a, 0.28 + 6.5i along b and 2.5 + 8.5i along c. Depending on the polarisation, it reflects 40% along a, 34% along b and 35% along c, a contrast of 6 points.", "Between 0.5 and 5 eV, a small sphere of it in water absorbs with its most prominent peak at 1.88 eV, where its cross-section for each volume is 23 μm² per μm³ and ε is −1.2 + 6.4i for the polarisation that absorbs most. By 5 eV that cross-section has risen further, to 115. The sphere's plasmon needs ε₁ near −3.5 and a small ε₂.", "From 0.49 eV to 0.81 eV, ε₁ is negative for one polarisation and positive for another, and that is the widest of several such stretches. But to count as hyperbolic it has to be larger in size than ε₂ in both, and no such range is 0.05 eV wide. Within that stretch it comes nearest at 0.65 eV, where ε is −7.7 + 38i along a, 5.0 + 42i along b and −9.1 + 45i along c.", "The remaining notes are on the crystal's structure and ground state.", "The crystal lies 81 meV per atom above another structure of this formula, one from OQMD in space group R3m."]}, "run_times": {"this_property": ["r²SCAN single point with independent-particle optics (12 atoms, 144 k-points, 180 empty bands): 62 min on 4 vCPUs (AMD EPYC)."]}}